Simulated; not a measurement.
{"formula": "SrPtSb", "space_group": "P-6m2", "property": "phonon-limited electrical resistivity", "method": {"name": "Harmonic phonons and their coupling to the electrons by linear response in PBEsol, with spin–orbit coupling, and then the Boltzmann equation, whose result our own script scales to the converged plasma energy", "program": "dft", "known_error": "In our tests on 16 heavy metals it gave 0.6 to 1.3 times the measured resistivities, and typically 0.85 times."}, "notes": ["The mesh of phonons stands for a supercell 13 Å wide. The electrons' smearing of 0.4 eV, with which the phonons were calculated, can hide a weak charge-density wave. For the sums over the Fermi surface, the phonons and their coupling were interpolated onto a much denser mesh.", "The resistivity that is given without an axis is the inverse of the conductivity's mean over directions, the mean free path is a mean too, and the plasma energy a root mean square.", "In our tests on 19 superconductors, which were without spin–orbit coupling, λ in PBEsol missed the value inferred from experiment by a factor of 1.4 on average.", "It's in PBEsol since we don't run r²SCAN's linear response with spin–orbit coupling.", "The remaining notes are on the crystal's structure and ground state.", "A real form can lie above another if it is made at high pressure or temperature. DFT can also misrank two forms, as r²SCAN puts rutile above anatase, and hcp Co above bcc."], "caution": "Some of these results are doubtful; see the notes after them.", "structure": {"cell": {"a": 4.514, "c": 4.512}, "sites": [["Sr", "1a", 0, 0, 0], ["Pt", "1d", "1/3", "2/3", 0.5], ["Sb", "1f", "2/3", "1/3", 0.5]], "relaxed_in": "r²SCAN+rVV10", "starting_structure": "a calculated one from the Materials Project"}, "values": {"resistivity_300K_microohm_cm": 28, "resistivity_by_axis_300K_microohm_cm": {"a": 20, "c": 100}, "resistivity_rise_300K_percent_per_K": 0.34, "resistivity_77K_microohm_cm": 6.1, "resistivity_of_8nm_wire_along_best_of_three_axes_300K_microohm_cm": 30, "current_weighted_mean_free_path_300K_nm": 5.8, "drude_lifetime_300K_fs": 8.1, "electronic_thermal_conductivity_by_wiedemann_franz_300K_W_per_m_K": 26, "plasma_energy_eV": 4.7, "plasma_energy_by_axis_eV": {"a": 5.3, "c": 3.0}, "root_mean_square_fermi_speed_1e6_m_per_s": 0.67, "states_of_both_spins_at_fermi_level_per_eV_per_atom": 0.49, "electron_phonon_coupling_lambda": 0.54, "transport_electron_phonon_coupling": 0.52, "phonon_energy_below_which_half_of_the_transport_coupling_lies_meV": 6.9, "phonon_energy_below_which_half_of_the_resistivity_at_77K_lies_meV": 6.8}, "ground_state": {"method": "r²SCAN+rVV10", "program": "dft", "energy_above_hull_meV_per_atom": 6, "magnetic_order": "none"}, "notes_on_the_results": {"notes": ["The values aren't for the structure given, but for the one to which it relaxes again in PBEsol without dispersion forces or spin–orbit coupling, where its volume is 1.3% smaller.", "In μΩ cm, the resistivity is 1207 times the transport coupling, λ_tr, over the square of the plasma energy in eV, times 0.99 for how fully 300 K excites the phonons, and times 0.98 for the rest: the current favours the states that scatter least, and the bands change within kT of the Fermi level. The rise with temperature and the value at 77 K are by Ziman's formula, which at 77 K lay 10 to 80% above the full Boltzmann equation in our tests.", "The wire is a square one along a, the best of three directions at right angles, whose walls scatter every electron diffusely. Wires in other directions may differ: in our two tests on cubic metals, they gave up to 7% more in NiAl, and about twice as much in ReO₃.", "The mean free path isn't scaled to the converged plasma energy, and its convergence with the mesh for the Fermi surface wasn't checked. With an eighth of the points on the mesh for the Fermi surface, the resistivity comes out within 1%, and the wire's differs by 1%. The full mesh's density of states is within 3% of the converged one. The phonons' own mesh wasn't refined. The phonons were calculated directly at none of the wavevectors that would double the primitive cell, so an instability there could be missed.", "The remaining notes are on the crystal's structure and ground state.", "The crystal lies 6 meV per atom above another structure of this formula, one from Alexandria in space group I4_1md."]}, "run_times": {"this_property": ["PBEsol single point (3 atoms, 5×5×5 k-mesh): 4 s on 4 vCPUs (Intel Xeon).", "PBEsol relaxation, 2 runs (3 atoms): 8 s (8×8×8 k-mesh, 5 steps) and 25 s (15×15×15 k-mesh, 6 steps) on 4 vCPUs (Intel Xeon).", "PBEsol+SOC DFPT electron–phonon coupling with its ground state, Boltzmann resistivity and Eliashberg equations (3 atoms, 9×9×9 k-mesh, 3×3×3 q-mesh, 22×22×22 fine k- and q-mesh): 5.7 min on 60 vCPUs (AMD EPYC).", "Together these used 5.7 vCPU-hours."]}}